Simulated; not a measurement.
{"formula": "K2AgAlH6", "space_group": "I4/mmm", "property": "relaxed structure and formation energy", "method": {"name": "r²SCAN", "program": "dft", "known_error": "On compounds other than oxides and halides in our tests, it missed measured formation enthalpies by 0.06 eV per atom and volumes by 1.6% on average. Its competing phases and elements may have used any of our builds. Put on one zero, their energies agreed within 0.13 meV per atom in nine of ten, but about one magnetic run in fifty ended in another state."}, "notes": ["A learned potential took the relaxation's first steps, and DFT finished it. No distortion of lower symmetry was looked for, except any that an order of spins or orbitals brings, so the crystal may be unstable against one.", "The hull is built from a list of measured and predicted phases of these elements, in the same method. Most of those were relaxed by a learned potential and then loosely by DFT, which in a few left the potential's cell as it was.", "In our tests the cohesive energies of 22 transition metals missed by 0.4 eV per atom on average, and a compound carries its elements' errors in proportion.", "The formation energy leaves out zero-point energy, which matters with so much hydrogen.", "A label such as H1 counts that element's sites, in the structure's order.", "The formation energy is relative to bcc K, fcc Ag, fcc Al and H₂ molecules.", "Our list of phases has no other structure of this formula, so none was compared."], "values": {"formation_energy_eV_per_atom": -0.191, "energy_above_hull_meV_per_atom": 63, "cohesive_energy_eV_per_atom": 2.41, "band_gap_eV": 0.86, "gap_is_direct": false, "least_direct_gap_eV": 1.71, "density_g_per_cm3": 2.9, "volume_Å3_per_atom": 12.56, "magnetic_order": "none", "dimensions_of_bonding": 3, "is_polar": false, "nearest_neighbours_Å": {"Al–H": 1.75, "Ag–H": 1.83, "K–H": 2.79}, "neighbours": {"K": "12 H (8 at 2.79 and 4 at 2.91 Å) [distorted KH₁₂ cuboctahedron]", "Ag": "6 H (2 at 1.83 and 4 at 2.37 Å)", "Al": "6 H (4 at 1.75 and 2 at 1.87 Å) [AlH₆ octahedron]", "H1": "1 Ag at 1.83 Å, 1 Al at 1.87 Å and 4 K at 2.91 Å", "H2": "1 Al at 1.75 Å, 1 Ag at 2.37 Å and 4 K at 2.79 Å"}, "shortest_distances_of_other_pairs_Å": {"K–Ag": 3.45, "K–Al": 3.45, "K–K": 3.7, "Ag–Al": 3.7}, "lowest_mixture_of_other_formulas": [{"formula": "K2AlH5", "space_group": "P4/mmm", "share_of_atoms": 0.8, "formation_energy_eV_per_atom": -0.317, "structure_is_by_analogy": true}, {"formula": "Ag", "share_of_atoms": 0.1}, {"formula": "H2", "share_of_atoms": 0.1}], "energy_above_that_mixture_meV_per_atom": 63}, "structure": {"cell": {"a": 5.825, "c": 7.402}, "sites": [["K", "4d", 0, 0.5, 0.25], ["Ag", "2a", 0, 0, 0], ["Al", "2b", 0, 0, 0.5], ["H", "4e", 0, 0, 0.2472], ["H", "8h", 0.288, 0.288, 0]], "relaxed_in": "r²SCAN", "before_relaxation": {"source": "a calculated one from the Alexandria database", "space_group": "I4/mmm", "cell": {"a": 5.797, "c": 7.47}, "sites": [["K", "4d", 0, 0.5, 0.25], ["Ag", "2a", 0, 0, 0], ["Al", "2b", 0, 0, 0.5], ["H", "4e", 0, 0, 0.2481], ["H", "8h", 0.2852, 0.2852, 0]]}}, "notes_on_the_results": {"notes": ["Through its 6 H, Ag shares corners with 6 Al. Through its 6 H, Al shares corners with 6 Ag. That count leaves out K.", "No moments survive from a start with parallel spins.", "The band gap is indirect, from the zone-boundary point k = (0.5, 0.5, 0) to a point near k = (0, 0, 0.13). The least direct gap lies at a point near k = (0.13, 0.13, 0). Here k is in the reciprocal axes of the conventional cell.", "At its size, the gap in r²SCAN is typically 20 to 40% too narrow, by our tests, and can be under half the real one."]}, "run_times": {"relaxation_and_ground_state": ["The learned potential PET-MAD, first guess at the structure, which DFT may not use (10 atoms): 15 s on 4 vCPUs (AMD EPYC).", "r²SCAN single point, 3 runs (10 atoms): from 6 s (75 k-points, spin-polarised) to 6 s (7×7×7 k-mesh) on 4 vCPUs (Intel Xeon), summing to 18 s.", "r²SCAN relaxation (10 atoms, 144 k-points, 6 steps): 9 s on 4 vCPUs (Intel Xeon).", "r²SCAN single point with band energies, 4 runs (10 atoms, 192 k-points): from 5 s (bands at 14 k-points) to 11 s (bands at 107 k-points) on 4 vCPUs (Intel Xeon), summing to 29 s.", "Together these used 4.7 vCPU-minutes."]}}